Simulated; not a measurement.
{"formula": "CdH10C8O12", "space_group": "P-1", "property": "Seebeck coefficient against doping and temperature", "of": {"carriers": "holes"}, "method": {"name": "Boltzmann equation at a constant relaxation time, on HSE06's bands with spin–orbit coupling, as our own script fitted them to its levels and r²SCAN's", "program": "The DFT code and BoltzTraP2 26.3.1", "known_error": "In our only tests with gaps over 1 eV in r²SCAN, on three oxides and TiCoSb, whose gaps reach 2.2 eV, it fell short of all 14 measured coefficients, typically by a third."}, "notes": ["BoltzTraP2 interpolated the bands from 284 k-points that symmetry leaves distinct, and misses further points near the edges by about 3 meV.", "Each mass is that of one parabolic band with as many holes and the same conductivity or Seebeck coefficient.", "The values without an axis are for grains of all orientations side by side. In so low a symmetry the axes are the conductivity's principal ones, which are found anew at each doping and temperature.", "While one sign of carrier conducts, the coefficient depends on how the relaxation time changes with energy, and not on its length. The second set of values has scattering in proportion to the density of states, which in doped crystals missed measurements by more, nearly always falling short, and sometimes had the wrong sign.", "Doping only moves the Fermi level in the static crystal's bands, which is crude at 10²¹ per cm³. Phonon drag and polarons are left out, and whether the crystal can be so doped or so heated isn't calculated.", "The remaining notes are on the crystal's structure and ground state.", "The gap in r²SCAN+rVV10 is typically 20 to 30% too narrow, by our tests."], "caution": "Some of these results are doubtful; see the notes after them.", "structure": {"cell": {"a": 5.068, "b": 7.421, "c": 8.93, "alpha": 65.31, "beta": 77.41, "gamma": 75.08}, "sites": [["Cd", "1a", 0, 0, 0], ["H", "1b", 0, 0, 0.5], ["H", "1g", 0, 0.5, 0.5], ["H", "2i", 0.0888, 0.3935, 0.8634], ["H", "2i", 0.1863, 0.3035, 0.0394], ["H", "2i", 0.2453, 0.8157, 0.2889], ["H", "2i", 0.4709, 0.7629, 0.1517], ["C", "2i", 0.3211, 0.3138, 0.2885], ["C", "2i", 0.3662, 0.3311, 0.4389], ["C", "2i", 0.3688, 0.8002, 0.5623], ["C", "2i", 0.4095, 0.8242, 0.709], ["O", "2i", 0.1342, 0.3759, 0.1996], ["O", "2i", 0.1994, 0.2734, 0.9392], ["O", "2i", 0.1818, 0.8765, 0.4659], ["O", "2i", 0.228, 0.4145, 0.5365], ["O", "2i", 0.2723, 0.7822, 0.191], ["O", "2i", 0.2849, 0.9287, 0.7892]], "relaxed_in": "r²SCAN+rVV10", "starting_structure": "a measured one from the Crystallography Open Database"}, "values": {"net_doping_per_cm3": [1e+18, 1e+19, 1e+20, 1e+21], "seebeck_coefficient_microvolt_per_K": {"300 K": [705, 507, 310, 118], "600 K": [760, 562, 364, 165], "900 K": [793, 595, 396, 198]}, "seebeck_coefficient_with_scattering_by_density_of_states_microvolt_per_K": {"300 K": [672, 474, 280, 101], "600 K": [735, 536, 338, 139], "900 K": [768, 569, 371, 171]}, "seebeck_coefficient_by_axis_microvolt_per_K": {"best conducting": {"300 K": [714, 515, 317, 119], "600 K": [761, 562, 364, 163], "900 K": [792, 594, 395, 196]}, "second": {"300 K": [671, 473, 280, 117], "600 K": [761, 562, 365, 173], "900 K": [798, 600, 402, 206]}, "third": {"300 K": [691, 493, 292, 99], "600 K": [755, 557, 359, 170], "900 K": [794, 596, 398, 201]}}, "conductivity_over_relaxation_time_1e18_per_ohm_m_s": {"300 K": [0.0084, 0.084, 0.83, 7.5], "600 K": [0.0064, 0.064, 0.64, 5.8], "900 K": [0.0049, 0.048, 0.48, 4.4]}, "conductivity_over_relaxation_time_by_axis_1e18_per_ohm_m_s": {"best conducting": {"300 K": [0.019, 0.19, 1.9, 18], "600 K": [0.015, 0.15, 1.5, 14], "900 K": [0.011, 0.11, 1.1, 10]}, "second": {"300 K": [0.0038, 0.038, 0.36, 2.8], "600 K": [0.0026, 0.026, 0.26, 2.3], "900 K": [0.002, 0.02, 0.2, 1.8]}, "third": {"300 K": [0.0022, 0.022, 0.21, 1.6], "600 K": [0.0015, 0.015, 0.15, 1.3], "900 K": [0.0011, 0.011, 0.11, 1.0]}}, "fermi_level_below_the_valence_band_top_eV": {"300 K": [-0.15, -0.09, -0.03, 0.05], "600 K": [-0.36, -0.24, -0.12, 0.02], "900 K": [-0.59, -0.41, -0.23, -0.03]}, "conductivity_mass_in_electron_masses": {"300 K": [3.4, 3.4, 3.4, 3.7], "600 K": [4.4, 4.4, 4.4, 4.9], "900 K": [5.8, 5.8, 5.9, 6.4]}, "seebeck_mass_in_electron_masses": {"300 K": [5.2, 5.2, 5.1, 4.4], "600 K": [4.0, 4.0, 3.9, 3.5], "900 K": [3.4, 3.4, 3.4, 3.1]}, "highest_power_factor_over_relaxation_time_1e10_W_per_m_K2_s": {"300 K": 12, "600 K": 16, "900 K": 17}, "doping_at_that_power_factor_per_cm3": {"300 K": 5e+20, "600 K": 8e+20, "900 K": 1e+21}, "seebeck_coefficient_at_that_power_factor_microvolt_per_K": {"300 K": 175, "600 K": 188, "900 K": 198}, "gap_of_these_bands_eV": 4.1}, "ground_state": {"method": "r²SCAN+rVV10", "program": "dft", "energy_above_hull_meV_per_atom": 201, "magnetic_order": "none"}, "notes_on_the_results": {"notes": ["The bands are r²SCAN's, corrected by a fit to HSE06's own levels at 64 k-points. Near the edges the fit misses a point that is left out of it by about 23 meV, on average.", "The bands have a gap of 4.10 eV, against a gap of 3.05 eV in r²SCAN with spin–orbit coupling.", "Within 0.3 eV of their top, the valence bands have maxima at the zone-boundary point k = (0.5, 0, 0) (one valley), at the zone-boundary point k = (0.5, 0, 0.5) (one valley, 0.16 eV lower) and at the zone-boundary point k = (0.5, 0.5, 0.5) (one valley, 0.21 eV lower). Here k is in the reciprocal axes of the conventional cell. Near the valence band's top the fit misses one of HSE06's own levels by 49 meV, so a valley there may be only the fit's, and the holes' masses and coefficients may be well off. Valleys with a barrier of under 15 meV between them count as one.", "The highest power factor is sought among the dopings of 10¹⁷ to 10²¹ per cm³ that give the coefficient the carriers' own sign, and leave the Fermi level within 0.5 eV of the gap. At 900 K it is still rising at one of those limits.", "The remaining notes are on the crystal's structure and ground state.", "Its volume ends 6% smaller than in the measured structure from which it began. The calculation leaves out thermal and zero-point expansion."]}, "run_times": {"this_property": ["r²SCAN single point, 2 runs (31 atoms): 8 s (36 k-points) and 19 s (150 k-points) on 16 vCPUs.", "r²SCAN single point with band energies, 2 runs (31 atoms, 36 k-points): 11 s (bands at 44 k-points) and 16 s (bands at 101 k-points) on 16 vCPUs (AMD EPYC).", "r²SCAN+SOC single point with band energies, 6 runs (31 atoms, 36 k-points): from 28 s (bands at 76 k-points) to 78 s (bands at 66 k-points) on 16 vCPUs, summing to 4.8 min.", "Gaussian-process model of a hybrid's correction to the bands, 5 runs: 1 to 3 s each on 4 vCPUs (AMD EPYC), summing to 8 s.", "HSE06+SOC single point with band energies, 4 runs (31 atoms, 18 k-points, light settings): from 2.7 min (bands at 12 k-points) to 4.4 min (bands at 18 k-points) on 16 vCPUs (Intel Xeon), summing to 14 min.", "BoltzTraP2, band interpolation and Boltzmann transport (31 atoms, 9 bands, 284 irreducible k-points): 6 s on 4 vCPUs (AMD EPYC).", "BoltzTraP2, band interpolation and search for valleys (31 atoms, 9 bands, 284 irreducible k-points): 3 s on 4 vCPUs (AMD EPYC).", "Together these used 5.3 vCPU-hours."]}}